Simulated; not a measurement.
{"material": "BaIrP", "space_group": "P2_13 (198)", "method": "Plane-wave PAW DFT in our DFT code, on a perfect, fully ordered crystal, which may really be disordered, or stable only at another pressure or temperature. The main method, r²SCAN, relaxed it at 0 K within its space group, and searched its primitive cell for a lower electronic or magnetic state. Its Fermi surface is in r²SCAN, PBEsol, LAK (the meta-GGA of Lebeda, Aschebrock and Kümmel), HSE06 and r²SCAN with spin–orbit coupling, all from that structure and any moments, with no further search. Spin–orbit coupling is left out unless it's named. The interpolated bands were cut into sheets at a row of energies, for a thermal mean at 295 K, and Chambers's formula was summed over the electrons' semiclassical orbits on them, without magnetic breakdown. Except in any section on phonons, the scattering isn't calculated. Every state is assumed to have either the same mean free path λ or the same relaxation time, whose size then cancels from the weak-field Hall coefficient.", "definitions": "The Hall tensor R is that of E = (R B) × J, and is negative for electrons. Its mean is a third of its trace. The Hall density is 1/|eR|, from that mean, and counts the carriers only for a single round pocket. ρλ is the resistivity times an equal path, and its mean is that of the mean conductivity. The Hall mobility is the size of the mean R over the mean resistivity, so in an anisotropic metal it mixes directions. It's left out where the anisotropy is extreme, or puts it above the mobility for every choice of axes. The ballistic conductance is per area of the named plane. x lies along a, y in the plane of a and b, and z at right angles to both.", "tests": "Our tests, as shares of a Hall tensor's largest component (or of 0.5e-10 m³/C, if that is more), for assumed scattering: in the main method, finer meshes and sheets moved about 4,000 metals' tensors at 0 K by a median 0.3%, about one in 100 by over 10%, and the worst by 56%. Our own sum over the triangles stands in for the orbits where the usual sheets failed, where ρλ differs over tenfold between directions, or where the tensors at 0 and 295 K lie very far apart. In PBEsol, VASP with BoltzTraP2 repeated 131 cells of up to 8 atoms within a median 2.5% for equal paths and 5% for equal times, though a tenth were over about 20% off, and the worst 73%. The finer settings moved the mean transverse magnetoresistance at 100 T nm by a median 0.3% of itself and up to 20%, where it's over 0.001%. HSE06's k-mesh is twice as coarse as the others', and neither it nor the phonons' meshes were tested.", "lab_check": "Our Hall coefficients missed their lab check, which was fixed beforehand for equal paths. In 15 nonmagnetic compounds at room temperature, two of them silicides and none an aluminide, the main method's differed from the measured ones by a median 59%, with one sign wrong, and 5 of 14 elements' signs were wrong too. For equal times the compounds' differed by 57%, with no sign wrong. With the phonons' own scattering they differed by 39%, with no sign wrong, in the 14 that gave a value. Most of the measurements are of films or were read off figures, and three doubtful ones were left out. Other studies of three of our worst misses, which we looked for only afterwards, differ from those used by up to tenfold and lie nearer to ours, so these figures may overstate our errors up to twofold.", "with_the_phonons'_scattering": "Its phonons weren't calculated, so its stability is unchecked too.", "Hall_coefficient_at_295_K_for_assumed_scattering_1e-10_m3_C": {"r²SCAN": {"equal_mean_free_paths": 9.56, "equal_relaxation_times": 11.9}, "PBEsol": {"equal_mean_free_paths": 9.46, "equal_relaxation_times": 12.9}, "LAK": {"equal_mean_free_paths": 9.59, "equal_relaxation_times": 11.6}, "HSE06": {"equal_mean_free_paths": 10.1, "equal_relaxation_times": 7.7}, "r²SCAN with spin–orbit coupling": {"equal_mean_free_paths": 9.1, "equal_relaxation_times": 9.91}}, "its_mean_for_equal_paths": {"sign": "All 5 methods with a value have it positive, though they share that assumption.", "range_across_methods_1e-10_m3_C": 1.0, "as_percent_of_their_mean_size": 10.0}, "from_that_mean": {"r²SCAN": {"sign": "as of holes", "Hall_density_1e22_per_cm3": 0.653, "Hall_density_per_atom": 0.149, "Hall_mobility_for_each_nm_of_path_cm2_V_s": 2.51}, "PBEsol": {"sign": "as of holes", "Hall_density_1e22_per_cm3": 0.66, "Hall_density_per_atom": 0.151, "Hall_mobility_for_each_nm_of_path_cm2_V_s": 2.48}, "LAK": {"sign": "as of holes", "Hall_density_1e22_per_cm3": 0.651, "Hall_density_per_atom": 0.149, "Hall_mobility_for_each_nm_of_path_cm2_V_s": 2.51}, "HSE06": {"sign": "as of holes", "Hall_density_1e22_per_cm3": 0.619, "Hall_density_per_atom": 0.142, "Hall_mobility_for_each_nm_of_path_cm2_V_s": 2.59}, "r²SCAN with spin–orbit coupling": {"sign": "as of holes", "Hall_density_1e22_per_cm3": 0.686, "Hall_density_per_atom": 0.157, "Hall_mobility_for_each_nm_of_path_cm2_V_s": 2.22}}, "by_band_in_r²SCAN_for_equal_paths": {"about": "The bands near the Fermi level, upwards in energy, but for those with next to no part. Two that a screw axis sticks together on a face of the zone count as one.", "bands": [{"percent_of_the_conductivity": 12.9, "part_of_the_mean_Hall_coefficient_1e-10_m3_C": 5.26}, {"percent_of_the_conductivity": 45.4, "part_of_the_mean_Hall_coefficient_1e-10_m3_C": 11.1}, {"percent_of_the_conductivity": 41.6, "part_of_the_mean_Hall_coefficient_1e-10_m3_C": -6.76}]}, "magnetoresistance": {"about": "The rise of the resistivity in a field, in % and to no finer than 0.001, for equal paths. It depends only on the field times the path. A mean is over fields and currents along x, y and z. These values have no lab check.", "transverse_mean": {"r²SCAN": {"100 T nm": 0.83, "1000 T nm": 42.0}, "PBEsol": {"100 T nm": 0.98, "1000 T nm": 47.0}, "LAK": {"100 T nm": 0.8, "1000 T nm": 41.0}, "HSE06": {"100 T nm": 0.75, "1000 T nm": 39.0}, "r²SCAN with spin–orbit coupling": {"100 T nm": 1.4, "1000 T nm": 49.0}}, "longitudinal_mean": {"r²SCAN": {"100 T nm": 0.37, "1000 T nm": 12.0}, "PBEsol": {"100 T nm": 0.46, "1000 T nm": 14.0}, "LAK": {"100 T nm": 0.36, "1000 T nm": 12.0}, "HSE06": {"100 T nm": 0.32, "1000 T nm": 10.0}, "r²SCAN with spin–orbit coupling": {"100 T nm": 0.5, "1000 T nm": 9.3}}}, "Fermi_surface": {"r²SCAN": {"rho_lambda_1e-16_ohm_m2": 38.0, "mean_speed_1e5_m_s": 4.38, "ballistic_conductance_1e15_S_m2": {"(001)": 0.19, "(110)": 0.196, "(111)": 0.205}}, "PBEsol": {"rho_lambda_1e-16_ohm_m2": 38.1, "mean_speed_1e5_m_s": 4.08, "ballistic_conductance_1e15_S_m2": {"(001)": 0.191, "(110)": 0.196, "(111)": 0.204}}, "LAK": {"rho_lambda_1e-16_ohm_m2": 38.2, "mean_speed_1e5_m_s": 4.43, "ballistic_conductance_1e15_S_m2": {"(001)": 0.189, "(110)": 0.195, "(111)": 0.204}}, "HSE06": {"rho_lambda_1e-16_ohm_m2": 38.9, "mean_speed_1e5_m_s": 5.23, "ballistic_conductance_1e15_S_m2": {"(001)": 0.183, "(110)": 0.191, "(111)": 0.202}}, "r²SCAN with spin–orbit coupling": {"rho_lambda_1e-16_ohm_m2": 41.0, "mean_speed_1e5_m_s": 4.06, "ballistic_conductance_1e15_S_m2": {"(001)": 0.177, "(110)": 0.182, "(111)": 0.189}}}, "at_0_K": {"Hall_coefficient_1e-10_m3_C": {"r²SCAN": {"equal_mean_free_paths": 9.77, "equal_relaxation_times": 12.5}, "r²SCAN with spin–orbit coupling": {"equal_mean_free_paths": 9.74, "equal_relaxation_times": 11.0}}, "largest_change_of_a_component_with_finer_meshes_and_sheets_in_r²SCAN": {"equal_mean_free_paths": {"1e-10_m3_C": 0.015, "percent_of_the_largest_component": 0.1}, "equal_relaxation_times": {"1e-10_m3_C": 0.005, "percent_of_the_largest_component": 0.0}}}, "copper_calculated_likewise": {"Hall_coefficient_at_295_K_1e-10_m3_C": {"with_the_phonons'_scattering": {"r²SCAN": -0.399, "PBEsol": -0.389, "RPBE": -0.477}, "equal_mean_free_paths": {"r²SCAN": -0.357, "PBEsol": -0.358, "LAK": -0.35, "HSE06": -0.375}, "equal_relaxation_times": {"r²SCAN": -0.452, "PBEsol": -0.453, "LAK": -0.444, "HSE06": -0.472}}, "transverse_magnetoresistance_at_100_T_nm_percent": {"r²SCAN": 0.027, "PBEsol": 0.027, "LAK": 0.027, "HSE06": 0.028}}, "structure_in_r²SCAN": {"conventional_cell": {"lengths_A": [6.501, 6.501, 6.501], "angles_deg": [90.0, 90.0, 90.0]}, "primitive_vectors_A": [[6.501, 0.0, 0.0], [0.0, 6.501, 0.0], [0.0, 0.0, 6.501]], "fractional_sites": [["Ba", 0.1203, 0.1203, 0.1203], ["Ba", 0.3797, 0.8797, 0.6203], ["Ba", 0.8797, 0.6203, 0.3797], ["Ba", 0.6203, 0.3797, 0.8797], ["Ir", 0.8474, 0.8474, 0.8474], ["Ir", 0.6526, 0.1526, 0.3474], ["Ir", 0.1526, 0.3474, 0.6526], ["Ir", 0.3474, 0.6526, 0.1526], ["P", 0.4029, 0.4029, 0.4029], ["P", 0.0971, 0.5971, 0.9029], ["P", 0.5971, 0.9029, 0.0971], ["P", 0.9029, 0.0971, 0.5971]]}, "run_times": ["r²SCAN relaxation of the crystal, with a search for lower electronic states, in our DFT code (12 atoms): 135 s on 32 vCPUs (Intel Xeon).", "r²SCAN Fermi sheets at 295 K, with their orbits in a magnetic field, in our DFT code (12 atoms): 51 s on 16 vCPUs (Intel Xeon).", "r²SCAN Fermi sheets at 0 K, with their orbits in a magnetic field, in our DFT code, 2 runs (12 atoms): 34 to 56 s each on 16 vCPUs (AMD EPYC).", "PBEsol Fermi sheets at 295 K, with their orbits in a magnetic field, in our DFT code (12 atoms): 35 s on 16 vCPUs (Intel Xeon).", "LAK Fermi sheets at 295 K, with their orbits in a magnetic field, in our DFT code (12 atoms): 62 s on 16 vCPUs (Intel Xeon).", "HSE06 Fermi sheets at 295 K, with their orbits in a magnetic field, in our DFT code (12 atoms): 63 s on 16 vCPUs (Intel Xeon).", "r²SCAN with spin–orbit coupling Fermi sheets at 295 K, with their orbits in a magnetic field, in our DFT code (12 atoms): 171 s on 16 vCPUs (AMD EPYC).", "r²SCAN with spin–orbit coupling Fermi sheets at 0 K, with their orbits in a magnetic field, in our DFT code (12 atoms): 88 s on 16 vCPUs (AMD EPYC)."]}